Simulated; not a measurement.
{"formula": "FeCo3Ir", "space_group": "C2/m", "property": "plasma frequency and Fermi velocity", "method": {"name": "r²SCAN", "program": "The DFT code and BoltzTraP2 26.3.1", "known_error": "In our tests on 28 metals, its plasma frequencies missed the measured ones by 13% in the median and were mostly too high, most of all in the magnets Fe and FeSn, at 1.7 and 2.6 times the measured."}, "notes": ["BoltzTraP2 interpolated the bands from 3553 irreducible k-points. The sums over the Fermi surface are at 300 K, without spin–orbit coupling. The plasma frequency is Drude's, unscreened. All electrons are taken to have one mean free path λ, which isn't calculated. Correlations that make electrons heavier are left out.", "These are the figures of the magnetic order that is given, and can change much with that order.", "The remaining notes are on the crystal's structure and ground state.", "r²SCAN puts the magnetic metals Cr, Fe and Co too low in energy beside many of their compounds, so one that has been made can seem unstable, most of all where that element is among its competing phases.", "The magnetic orders were compared without spin–orbit coupling, which is strong on Ir, and can change which is lowest.", "r²SCAN can give a metal moments that are too large, or that the real one lacks, and can choose the wrong order."], "values": {"plasma_frequency_eV": 5.21, "rms_fermi_velocity_1e5_m_per_s": 4.24, "resistivity_times_mean_free_path_1e-16_ohm_m2": 9.21, "lowest_plasma_frequency_eV": 5.06, "highest_plasma_frequency_eV": 5.34, "resistivity_times_mean_free_path_along_best_axis_1e-16_ohm_m2": 8.1, "resistivity_times_mean_free_path_along_worst_axis_1e-16_ohm_m2": 10.2, "spin_polarisation_of_current_percent": 38}, "structure": {"cell": {"a": 8.066, "b": 3.641, "c": 8.159, "beta": 89.17}, "sites": [["Fe", "4i", 0.0454, 0, 0.349], ["Co", "4i", 0.1461, 0, 0.0464], ["Co", "4i", 0.3493, 0, 0.4497], ["Co", "4i", 0.4457, 0, 0.1423], ["Ir", "4i", 0.2545, 0, 0.752]], "relaxed_in": "r²SCAN", "starting_structure": "a calculated one from the Alexandria database"}, "ground_state": {"method": "r²SCAN", "program": "dft", "energy_above_hull_meV_per_atom": 93, "magnetic_order": "ferromagnetic"}, "notes_on_the_results": {"notes": ["The plasma frequency is 5.34 eV along b, 5.22 at 16° from [101] and 5.06 at 16° from [10−1], with a root mean square of 5.21.", "The resistivity times λ is 8.10 × 10⁻¹⁶ Ω m² along b, 9.60 at 20° from [101] and 10.2 at 20° from [10−1], with a harmonic mean of 9.21.", "The mean plasma frequency is 4.33 eV for the majority spin and 2.90 eV for the minority spin, which add in squares. In these sums the two spins have 0.15 and 0.54 states per eV and atom, with root-mean-square velocities of 7.49 and 2.67 × 10⁵ m/s. With one relaxation time, the current's spin polarisation is 38%, in favour of the majority spin."]}, "run_times": {"this_property": ["r²SCAN single point with band energies, 20 runs (10 atoms, 800 k-points, spin-polarised): from 20 s (bands at 181 k-points) to 96 s (bands at 355 k-points) on 16 vCPUs, summing to 15 min.", "BoltzTraP2, band interpolation and Boltzmann transport, 3 runs (10 atoms): from 16 s (18 bands, 181 irreducible k-points) to 42 s (19 bands, 1,264 irreducible k-points) on 4 vCPUs (AMD EPYC), summing to 78 s.", "BoltzTraP2, band interpolation and Boltzmann transport (10 atoms, 19 bands, 3,553 irreducible k-points): 53 s on 32 vCPUs (AMD EPYC).", "Together these used 4.7 vCPU-hours."]}}